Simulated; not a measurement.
{"formula": "NaInNpCl6", "space_group": "P-31c", "property": "orbital make-up of the electronic states", "method": {"name": "r²SCAN+U (U = 1 eV on Np), with Löwdin's projections of the states", "program": "dft", "known_error": "We haven't tested it with a U on an f shell, and without a U another choice of orbitals often changes a share by 10 to 60% of itself, and typically moves a centre by 0.1 eV, or by 0.3 for an early metal's d and 0.7 for a metal's p."}, "notes": ["The DFT code projects the states on free atoms' orbitals, made orthogonal by Löwdin's method, and our own script averages over energy, so counts and shares are approximate.", "A shell's centre is the mean energy of the middle 80% of its filled states, over all its element's atoms, and its marks are the means around their 10% and 90% points. Its count includes its share of the bonds, so a formally empty shell has one too.", "Energies are from the valence-band top, and states are counted down to −12 eV, or −17 for In 5s, In 5p, Np 6d and Cl 3p. A shell may have gaps between its marks, so its centre is a mean and needn't be a level. Weight in a distant band can pull a mark far out, and the centre too.", "The U lowers the filled states of the shell that it acts on and raises the empty ones, so these figures depend on its size.", "In reality the 5f states of Np are much changed by spin–orbit coupling and by correlation, which are left out, so their figures are only a rough guide.", "The shares of the highest filled and the lowest empty state are means over any states that are degenerate with them. Those within 0.3 eV can differ, since a flatter band nearby can outweigh that state.", "The rest of the states lies in shells that aren't named, such as most elements' outer s, or in no orbital, as between the atoms. Most metals' empty p shells aren't projected on, so their neighbours' counts and shares take in part of that weight.", "The d shell of Np is wide enough to take in part of the neighbours' states, so its weight in the filled states can be too high.", "These states are calculated without spin–orbit coupling, which would split In 5p.", "The remaining notes are on the crystal's structure and ground state.", "The ground state's moments on neptunium are the spins alone, without the orbital moments that spin–orbit coupling brings. The real moments on neptunium, and their order, may be quite different, or they may vanish.", "r²SCAN+U can choose the wrong magnetic order, or give one to a crystal that really has none."], "caution": "The crystal's structure or ground state is in some doubt; see the notes after the results.", "structure": {"cell": {"a": 7.087, "c": 13.314}, "sites": [["Na", "2c", "1/3", "2/3", 0.25], ["In", "2b", 0, 0, 0], ["Np", "2d", "2/3", "1/3", 0.25], ["Cl", "12i", 0.0195, 0.3737, 0.6375]], "relaxed_in": "r²SCAN+U (U = 1 eV on Np)", "starting_structure": "a calculated one from the Alexandria database"}, "values": {"filled_shells": {"In 5s": {"electrons_per_atom": 1.9, "centre_eV": -1.74, "lower_mark_eV": -4.3, "upper_mark_eV": -0.2}, "In 5p": {"electrons_per_atom": 0.6, "centre_eV": null, "lower_mark_eV": null, "upper_mark_eV": -2.2}, "Np 6d": {"electrons_per_atom": 2.1, "centre_eV": null, "lower_mark_eV": null, "upper_mark_eV": -2.5}, "Np 5f": {"electrons_per_atom": 3.8, "centre_eV": -1.7, "lower_mark_eV": -2.7, "upper_mark_eV": -1.0}, "Cl 3p": {"electrons_per_atom": 5.4, "centre_eV": -2.55, "lower_mark_eV": -3.6, "upper_mark_eV": -1.7}}, "shares_within_0.3_eV_of_the_valence_band_top_percent": {"In 5s": 51, "Cl 3p": 36, "Np 5f": 7, "Np 6d": 2, "the rest": 3}, "shares_within_0.3_eV_of_the_conduction_band_bottom_percent": {"Np 5f": 84, "Cl 3p": 13, "In 5p": 1, "In 5s": 1, "the rest": 2}, "shares_of_the_highest_filled_state_percent": {"In 5s": 50, "Cl 3p": 42, "Np 5f": 5, "the rest": 2}, "shares_of_the_lowest_empty_state_percent": {"Np 5f": 86, "Cl 3p": 10, "In 5p": 2, "the rest": 2}, "other_spins_edge_below_the_valence_band_top_eV": 0.07, "other_spins_edge_above_the_conduction_band_bottom_eV": 0.7, "top_and_bottom_have_opposite_spins": true}, "ground_state": {"method": "r²SCAN+U", "program": "dft", "energy_above_hull_meV_per_atom": 120, "magnetic_order": "ferromagnetic", "kind_of_order_is_decided_in_this_method": false}, "notes_on_the_results": {"notes": ["Part of In 5p lies far down, among the s bands, which pull its lower mark down to −14.6 eV, and can pull its centre too, which comes out at −5.07 eV, so neither is given as a value.", "Part of Np 6d lies far down, among the s bands, which pull its lower mark down to −14.8 eV, and can pull its centre too, which comes out at −5.32 eV, so neither is given as a value.", "The remaining notes are on the crystal's structure and ground state.", "The magnetic order is undecided, since the lowest states are too close to rank with confidence. The spins lie 7.1 Å or more apart and hardly couple, so they would be paramagnetic at all but the lowest temperatures.", "The electrons with a U may settle in several states, and this is the lowest that a search found in this cell."]}, "run_times": {"this_property": ["r²SCAN+U single point with density of states (18 atoms, 48 k-points, 405-point k-mesh for the density of states, spin-polarised): 1.7 min on 16 vCPUs (Intel Xeon)."]}}